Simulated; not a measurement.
{"material": "amorphous SiO₂/largely crystalline HfO₂ with an oxide layer of 75% Tb and 25% P", "family": "dipole layers between amorphous silica and largely crystalline hafnia", "design": {"dopant": "Tb", "codopant": "P", "share": 25}, "added_cations_1e14_per_cm2": {"P": 1.81, "Tb": 5.44}, "method": "Learned potentials made this structure. NEP89 quenched the two films, and PET-MAD relaxed them, and then, with every mass set to 25 u, melted the middle of the stack at 5000 K, held it at 3200 K for 4.5 ps, cooled it to 1400 K in 9 ps and then to 100 K, and relaxed it. r²SCAN in our DFT code at 500 eV (PAW, Γ point, dipole correction) then relaxed it for up to 12 steps, towards 0.12 eV/Å. Atoms tagged 0 stayed where the potentials put them, and those tagged 2 moved as one body. The undoped stacks' and crystalline oxides' values were calculated beforehand in our DFT code, with the same PAW files. A threshold shift is the vacuum step of a blank, which is the same stack with a layer of HfO₂, less this stack's. The learned potential is poor for open 4f shells, so it melted Y in place of Tb, and only the DFT relaxation tells the two apart. There Tb is trivalent, with its 4f electrons held in the core, so their levels are left out of the gap. In trials with P alone, no chain of bonds joined the silica to the hafnia in 3 of 16 cells. The shift of such a cell is that of two separate faces with the oxide between them, and not of a bonded gate stack.", "check_against_measurements": "This method missed its check: for six elements, differences between mean shifts were 0.32 V off, where 0.25 was allowed and predicting no change gives 0.44. That supports a large change's direction, and not its size. The other quantities are unchecked. No measured shift was compared for P. No measured shift was compared for Tb.", "limits": "There is no silicon channel, gate metal or fixed charge, and the layer was put at the interface by hand. The potentials have no explicit long-range electrostatics. PET-MAD's energies favour large dipoles more than r²SCAN's do, so it probably exaggerates differences between layers. The slab's free faces can set its gap. The melt's height is fixed by an assumed volume for each oxide, which the added thickness mostly repeats.", "note": "This is one small glass. Its step scatters from glass to glass by 0.6 to 1.2 V, depending on the layer, so only the mean of many is a prediction. A state's shares are as our DFT code divides it among the atoms, and another division would give other shares.", "caution": "Some of these results are doubtful; see the notes after them.", "zero_of_the_shifts": "The blank only adds HfO₂ to HfO₂, which should shift nothing, yet its vacuum step lies 0.26 ± 0.05 V from that of the stack with no layer, for an unknown cause. So the zero of these shifts is unsure by about that much, and those from the blank were mostly more negative than the measured ones.", "threshold_shift_of_all_cells_V": {"mean": -0.314, "standard_error": 0.079, "cells": 126, "mean_from_the_stack_with_no_layer": -0.048}, "r2SCAN": {"vacuum_step_hafnia_less_silica_eV": -0.995, "slab_gap_eV": 4.417, "highest_filled_state_shares": {"Si": 0.03, "O": 0.95, "Hf": 0.0, "Tb": 0.01, "P": 0.0}, "lowest_empty_state_shares": {"Si": 0.01, "O": 0.4, "Hf": 0.42, "Tb": 0.16, "P": 0.01}, "threshold_shift_V": -0.423, "largest_force_left_eV_per_angstrom": 1.524, "dopants": {"P": {"effective_coordination_number": 3.96, "oxygen_bond_angstrom": 1.53, "share_of_its_oxygens_on_Si": 0.12, "share_of_its_oxygens_on_Hf": 0.38}, "Tb": {"effective_coordination_number": 5.68, "oxygen_bond_angstrom": 2.312, "share_of_its_oxygens_on_Si": 0.46, "share_of_its_oxygens_on_Hf": 0.38}}, "Si_O_Si_bridges": 43, "oxygens_on_one_Si": 10, "O_O_bonds": 0}, "structure_from_the_learned_potentials": {"cell_angstrom": [10.5, 10.5, 30.0], "elements": "Si O O Si Si Si Si O O Si Si O Si O O O O O O Si O O Si O O O O Si O Si O Si O O O O O O Si O O O Si O Si O Si Si O Si O Si Si O O Si O O O O O O O Si O Si O O O O O O O O O Hf Hf Hf O O O Hf O Hf O Hf O Hf Hf Hf O O O Hf O O Hf Hf O O Hf Hf O O O Hf O O Hf O O Hf O O O O O Hf Hf O O Hf O O Hf O O Hf Hf O O O O O O O O O O O Hf O O O Tb O O Tb P O O O O O P O O O Tb O Tb O O O Tb Tb", "tags": "0001100000110101011101100110010111110111010011111000110111100100101010101212122222122221221121121121212111221112112121221122122221112112112111221111111111111111111111", "positions_angstrom": [[0.76, 0.581, 6.169], [4.452, 4.374, 8.335], [8.65, 3.185, 7.058], [2.471, 3.942, 12.238], [8.89, 5.59, 10.158], [4.683, 7.5, 6.868], [5.706, 1.906, 6.261], [0.191, 9.733, 6.876], [2.17, 0.05, 5.516], [8.631, 1.666, 6.469], [5.202, 7.841, 12.138], [4.227, 7.888, 10.827], [9.533, 9.768, 8.018], [1.173, 4.572, 11.486], [4.379, 6.017, 6.256], [1.499, 7.084, 12.28], [1.183, 1.844, 7.094], [1.552, 0.536, 11.025], [10.396, 2.099, 15.48], [6.94, 2.579, 13.238], [5.341, 3.475, 5.997], [5.644, 10.455, 9.917], [7.154, 5.458, 12.599], [3.704, 10.429, 7.771], [3.813, 7.754, 8.224], [2.284, 10.449, 13.494], [10.152, 6.534, 10.609], [9.352, 4.511, 7.662], [2.787, 3.875, 6.358], [1.355, 5.128, 14.753], [4.206, 8.718, 5.878], [9.556, 3.317, 14.752], [10.169, 9.999, 9.464], [7.913, 6.115, 13.865], [6.392, 4.035, 12.821], [4.412, 7.796, 13.523], [7.197, 1.58, 5.719], [6.112, 9.225, 12.107], [3.561, 3.458, 9.458], [6.145, 6.538, 11.974], [8.646, 0.603, 7.711], [3.605, 4.001, 11.024], [1.56, 3.396, 7.306], [2.054, 3.38, 8.851], [3.094, 7.714, 9.684], [2.596, 4.733, 13.683], [1.198, 6.132, 11.031], [2.593, 0.861, 12.195], [1.926, 8.809, 9.903], [7.62, 7.162, 8.017], [9.89, 1.242, 5.476], [4.726, 0.668, 8.802], [5.659, 0.178, 11.559], [4.154, 0.575, 11.946], [8.622, 8.436, 8.014], [0.722, 9.671, 10.638], [7.674, 6.565, 9.562], [3.947, 1.878, 9.611], [6.609, 1.374, 12.192], [9.582, 4.357, 9.258], [0.354, 4.46, 7.026], [10.415, 9.104, 11.9], [4.675, 0.869, 5.542], [4.265, 4.461, 6.71], [8.506, 2.632, 13.658], [3.661, 10.243, 6.146], [2.287, 6.299, 9.832], [8.454, 5.859, 7.433], [0.043, 4.38, 14.058], [5.608, 1.663, 7.878], [8.296, 5.016, 11.524], [6.298, 7.531, 7.13], [0.126, 8.641, 17.087], [6.525, 1.397, 24.522], [10.429, 6.662, 18.913], [5.087, 1.396, 22.996], [6.044, 1.366, 19.189], [10.342, 4.891, 22.992], [6.199, 10.145, 22.709], [8.97, 4.89, 24.46], [3.673, 6.651, 22.517], [10.337, 1.395, 22.993], [7.567, 4.889, 20.344], [5.084, 8.397, 23.002], [3.671, 10.149, 22.514], [7.672, 10.144, 24.094], [8.931, 3.136, 22.509], [3.621, 6.589, 20.45], [7.675, 6.644, 24.094], [7.675, 3.141, 24.092], [2.374, 8.179, 20.094], [1.53, 4.689, 16.284], [3.714, 8.401, 24.474], [0.635, 8.614, 19.048], [7.165, 10.133, 18.893], [8.925, 6.646, 22.51], [3.428, 10.088, 20.337], [8.56, 10.134, 20.452], [1.273, 8.396, 24.521], [10.043, 4.782, 20.81], [2.422, 6.646, 24.099], [8.701, 3.162, 20.382], [6.208, 3.144, 22.701], [10.043, 1.481, 20.944], [5.987, 8.119, 16.932], [3.385, 3.21, 20.344], [0.958, 3.143, 22.701], [6.53, 4.892, 24.522], [0.875, 1.377, 19.434], [4.81, 1.231, 20.78], [7.636, 6.715, 18.542], [2.424, 3.144, 24.095], [9.95, 2.826, 18.67], [1.96, 10.274, 18.826], [0.951, 6.646, 22.708], [4.868, 8.476, 20.801], [0.949, 10.147, 22.708], [8.895, 6.532, 20.284], [2.42, 10.147, 24.098], [8.966, 8.396, 24.464], [4.95, 6.58, 18.976], [6.267, 8.219, 19.087], [3.715, 1.396, 24.47], [3.68, 3.142, 22.513], [6.069, 4.774, 18.896], [6.2, 6.647, 22.711], [1.278, 4.893, 24.521], [10.336, 8.396, 22.994], [5.091, 4.893, 22.997], [4.789, 4.839, 20.9], [4.829, 3.108, 18.969], [2.419, 5.074, 19.948], [8.921, 10.146, 22.507], [7.363, 2.914, 18.684], [7.506, 1.416, 20.666], [6.526, 8.395, 24.524], [2.332, 1.363, 20.82], [7.638, 8.259, 20.576], [1.273, 1.399, 24.523], [9.93, 10.349, 18.996], [4.754, 9.568, 16.635], [2.075, 2.842, 18.771], [3.719, 4.895, 24.466], [8.965, 1.39, 24.467], [2.436, 8.252, 14.026], [0.984, 6.715, 14.717], [8.679, 3.946, 15.975], [7.493, 6.284, 16.193], [9.754, 9.171, 15.943], [5.396, 0.039, 14.951], [5.988, 1.325, 16.914], [6.077, 2.423, 14.656], [8.926, 10.378, 16.349], [2.328, 2.387, 12.697], [5.266, 1.463, 15.529], [4.652, 10.066, 18.624], [2.948, 9.335, 15.978], [0.251, 9.523, 14.795], [1.746, 0.794, 15.348], [10.11, 8.467, 20.815], [9.875, 7.528, 13.261], [8.882, 8.03, 15.374], [6.161, 4.933, 16.989], [3.794, 1.794, 15.705], [0.9, 4.666, 18.349], [8.598, 1.965, 17.058]]}, "structure_after_r2SCAN": {"cell_angstrom": [10.5, 10.5, 30.0], "elements": "Si O O Si Si Si Si O O Si Si O Si O O O O O O Si O O Si O O O O Si O Si O Si O O O O O O Si O O O Si O Si O Si Si O Si O Si Si O O Si O O O O O O O Si O Si O O O O O O O O O Hf Hf Hf O O O Hf O Hf O Hf O Hf Hf Hf O O O Hf O O Hf Hf O O Hf Hf O O O Hf O O Hf O O Hf O O O O O Hf Hf O O Hf O O Hf O O Hf Hf O O O O O O O O O O O Hf O O O Tb O O Tb P O O O O O P O O O Tb O Tb O O O Tb Tb", "tags": "0001100000110101011101100110010111110111010011111000110111100100101010101212122222122221221121121121212111221112112121221122122221112112112111221111111111111111111111", "positions_angstrom": [[0.76, 0.581, 6.169], [4.452, 4.374, 8.335], [8.65, 3.185, 7.058], [2.56, 3.893, 12.072], [8.671, 5.415, 10.141], [4.683, 7.5, 6.868], [5.706, 1.906, 6.261], [0.191, 9.733, 6.876], [2.17, 0.05, 5.516], [8.631, 1.666, 6.469], [5.002, 7.502, 12.155], [4.04, 7.474, 10.828], [9.533, 9.768, 8.018], [1.203, 4.349, 11.284], [4.379, 6.017, 6.256], [1.497, 6.844, 12.047], [1.183, 1.844, 7.094], [1.464, 0.516, 11.058], [10.4, 1.769, 15.364], [6.935, 2.101, 13.201], [5.341, 3.475, 5.997], [5.587, 10.304, 9.847], [6.945, 4.995, 12.504], [3.704, 10.429, 7.771], [3.813, 7.754, 8.224], [2.066, 10.539, 13.592], [9.9, 6.234, 10.857], [9.352, 4.511, 7.662], [2.787, 3.875, 6.358], [1.347, 4.919, 14.486], [4.206, 8.718, 5.878], [9.697, 2.994, 14.562], [10.166, 9.932, 9.473], [7.956, 5.589, 13.613], [6.293, 3.549, 12.927], [4.225, 7.66, 13.562], [7.197, 1.58, 5.719], [5.998, 8.811, 11.929], [3.583, 3.444, 9.421], [5.84, 6.109, 12.138], [8.646, 0.603, 7.711], [3.696, 4.122, 10.907], [1.56, 3.396, 7.306], [2.054, 3.38, 8.851], [2.968, 7.587, 9.62], [2.648, 4.695, 13.488], [1.065, 5.903, 10.866], [2.543, 0.768, 12.227], [1.977, 8.817, 9.937], [7.62, 7.162, 8.017], [9.89, 1.242, 5.476], [4.726, 0.668, 8.802], [5.533, -0.195, 11.495], [4.006, 0.126, 11.873], [8.622, 8.436, 8.014], [0.727, 9.626, 10.647], [7.601, 6.54, 9.552], [3.976, 1.871, 9.643], [6.549, 0.957, 12.122], [9.582, 4.357, 9.258], [0.354, 4.46, 7.026], [10.493, 8.995, 11.922], [4.675, 0.869, 5.542], [4.265, 4.461, 6.71], [8.494, 2.275, 13.64], [3.661, 10.243, 6.146], [1.962, 6.281, 9.558], [8.454, 5.859, 7.433], [0.154, 3.983, 13.763], [5.608, 1.663, 7.878], [7.818, 4.594, 11.189], [6.298, 7.531, 7.13], [-0.614, 7.718, 16.643], [5.978, 0.15, 23.989], [9.899, 5.45, 18.332], [4.54, 0.149, 22.463], [5.602, 0.128, 18.749], [9.795, 3.644, 22.459], [5.652, 8.898, 22.176], [8.422, 3.643, 23.927], [3.126, 5.404, 21.984], [9.79, 0.148, 22.46], [7.039, 3.702, 19.809], [4.537, 7.15, 22.469], [3.124, 8.902, 21.981], [7.125, 8.897, 23.561], [8.384, 1.889, 21.976], [3.099, 5.31, 19.883], [7.128, 5.397, 23.562], [7.128, 1.894, 23.559], [1.871, 6.915, 19.53], [1.543, 4.397, 15.978], [3.166, 7.154, 23.941], [0.129, 7.366, 18.523], [6.707, 8.909, 18.395], [8.378, 5.399, 21.977], [2.923, 8.86, 19.723], [8.028, 8.89, 19.966], [0.726, 7.149, 23.988], [9.502, 3.6, 20.327], [1.875, 5.399, 23.566], [8.231, 1.964, 19.888], [5.661, 1.897, 22.168], [9.562, 0.341, 20.4], [5.685, 7.038, 16.424], [2.894, 1.974, 19.723], [0.411, 1.896, 22.168], [5.983, 3.645, 23.989], [0.318, 0.174, 18.794], [4.274, 0.011, 20.235], [7.17, 5.66, 18.136], [1.877, 1.897, 23.562], [9.442, 1.758, 18.165], [1.466, 9.039, 18.257], [0.404, 5.399, 22.175], [4.303, 7.213, 20.264], [0.402, 8.9, 22.175], [8.396, 5.349, 19.802], [1.873, 8.9, 23.565], [8.418, 7.149, 23.932], [4.475, 5.328, 18.415], [5.712, 7.076, 18.624], [3.168, 0.149, 23.938], [3.133, 1.895, 21.98], [5.646, 3.585, 18.354], [5.653, 5.4, 22.178], [0.731, 3.646, 23.988], [9.789, 7.15, 22.461], [4.544, 3.646, 22.464], [4.238, 3.585, 20.364], [4.376, 1.91, 18.394], [1.904, 3.754, 19.319], [8.374, 8.9, 21.974], [6.873, 1.708, 18.264], [7.005, 0.184, 20.209], [5.978, 7.148, 23.991], [1.803, 0.225, 20.143], [7.058, 7.076, 20.156], [0.726, 0.152, 23.99], [9.496, 9.071, 18.665], [4.632, 8.606, 15.978], [1.607, 1.47, 17.816], [3.172, 3.648, 23.933], [8.418, 0.144, 23.934], [2.098, 8.233, 13.651], [0.783, 6.447, 14.427], [8.952, 3.731, 15.835], [7.392, 5.469, 15.934], [9.359, 8.725, 15.643], [5.035, -0.543, 14.372], [5.554, 0.141, 16.534], [6.279, 1.577, 14.651], [8.723, 9.982, 16.231], [2.611, 2.349, 12.477], [5.052, 0.739, 15.171], [4.264, 8.815, 18.098], [2.751, 8.851, 15.713], [0.076, 9.16, 14.775], [1.672, 0.419, 15.733], [9.587, 7.148, 20.3], [9.708, 7.209, 13.016], [8.419, 7.921, 14.751], [6.307, 3.689, 16.516], [3.759, 1.474, 15.278], [0.41, 3.535, 17.618], [7.978, 1.607, 16.398]]}, "notes_on_the_results": {"known_limit": "Where our DFT code holds a lanthanide's 4f shell in the core, it uses pslibrary's PAW files with an added f projector. That projector was set by agreement with VASP, so a repeat in VASP isn't wholly independent. "}, "run_times": ["melt and quench of 2 cells with the learned potential PET-MAD, 64 runs (166 atoms): 2,420 to 5,360 s each on 4 vCPUs (AMD EPYC, Intel Xeon).", "r²SCAN relaxation in our DFT code, 128 runs (166 atoms): 146 to 1,028 s each on 16 vCPUs (AMD EPYC, Intel Xeon).", "HSE06 single point in our DFT code, 4 runs (166 atoms): 544 to 955 s each on 16 vCPUs (AMD EPYC, Intel Xeon)."]}